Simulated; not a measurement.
{"formula": "SrAu2O4", "space_group": "I4_1/a", "property": "point defect", "of": {"defect": "La on Sr's site"}, "method": {"name": "r²SCAN supercell at one k-point, searched from several starting structures in PBEsol, corrected for its size, and set against HSE06's band edges", "program": "VASP 6.6.1, with our DFT code for the band edges and the permittivity, and pydefect 0.10.1 for the correction", "known_error": "Twenty donors' levels were 0.15 eV from measured ones on average, but the seven deeper than 0.1 eV were 0.4 off and the worst 1.4; formation energies were 0.5 eV off for Schottky and Frenkel pairs, nearly all in halides, and a like calculation of neutral oxygen vacancies was 0.8 eV off."}, "notes": ["Charges from +1 to −1 were calculated, in a supercell of 70 atoms whose images lie 10.2 Å apart. There, at one mean-value k-point, away from Γ, VASP relaxed ten defect structures with PBEsol, and then, with r²SCAN, the best at each charge that the defect held. A relaxation stops, often at its first step in the second functional, once it is predicted to gain under 4 meV more in the first or 8 meV in the second, and that gain is counted. One that runs out of steps may have up to 50 meV left. The size correction (after Kumagai and Oba) uses a static permittivity of 8.9 to 10.8 by axis.", "The remaining notes are on the crystal's structure and ground state.", "In our tests on compounds of Rh, Ir, Pd, Pt or Au with oxygen or a halogen, the gap in r²SCAN was typically 30 to 50% narrower than HSE06's, which may itself be too wide.", "With spin–orbit coupling a gap in r²SCAN is usually too narrow, so it needn't be nearer the real one than the gap without."], "caution": "Some of these results are doubtful; see the notes after them.", "values": {"host_band_gap_eV": 3.25, "stable_charges": [1, 0], "further_charges_may_be_stable": true, "transition_levels": [{"charges": "+1/0", "above_valence_band_eV": null, "below_conduction_band_eV": null}], "formation_energy_with_fermi_level_at_valence_band_top_eV": {"+1": -1.35, "0": null}, "formation_energy_with_fermi_level_in_mid_gap_eV": 0.28, "growth_for_these_energies": {"chemical_potentials_from_elements_at_0_K_eV": {"La": -7.96, "Sr": -5.19}, "in_equilibrium_with": ["elemental Au", "solid Sr₅Au₂O₈ from the Materials Project", "solid La₃AuO₆ (structure by analogy)"]}, "unpaired_electrons": {"+1": 0, "0": 1}}, "structure": {"origin_choice": 2, "cell": {"a": 6.213, "c": 10.188}, "sites": [["Sr", "4a", 0, 0.25, 0.125], ["Au", "8d", 0, 0, 0.5], ["O", "16f", 0.151, 0.4692, 0.3268]], "relaxed_in": "r²SCAN", "starting_structure": "a measured one from the Crystallography Open Database"}, "ground_state": {"method": "r²SCAN", "program": "our DFT code", "energy_above_hull_meV_per_atom": 0, "magnetic_order": "none"}, "notes_on_the_results": {"notes": ["Aligned by the mean electrostatic potential, HSE06's valence-band top lies 0.92 eV below r²SCAN's, and its conduction-band bottom 0.43 eV above r²SCAN's, whose gap is 1.90 eV with the supercell's settings. These values leave out spin–orbit coupling, which narrows the ground state's gap by 0.11 eV. Unless it is said below, a deep level stays put while those edges move, so its depth changes by that edge's shift.", "It isn't known whether the defect can turn negative.", "At a charge of +1, it has 8 O at 2.52 to 2.58 Å, where Sr had 8 O at 2.61 to 2.64 Å. At a charge of 0 the defect has the localised electron. 41% of its orbital is on one Au, with 43% in all on four O nearby. The Au's 4 bonds to O, of 2.02 Å, lengthen by between 0.09 and 0.15 Å.", "By these energies the crystal can't form from O₂ at 1000 K and 1 bar (−1.10 eV for O), so the growth that needs the least of that gas is taken, whether or not it is the best.", "The following capture's numbers are only for information, and aren't settled, since the energy of one of its two charges isn't. At a charge of 0 the defect can capture a hole from the valence-band top, which frees 2.60 eV. The atoms then move, by 2.0 amu^½ Å in mass-weighted distance, and give 0.59 eV to phonons, so the emission peaks at 2.02 eV. Of that relaxation, 0.10 eV is the correction for the cell's size, mostly for the ions' polarisation beyond it. The motion and its forces are only those within the cell. By the forces that set off that motion, the phonons' mean energy is 53 meV, and so the Huang–Rhys factor is 11. That makes the band 0.41 eV wide at half its height in the cold, and 0.47 eV at 300 K. The two states' parabolas cross 1.7 eV up, which is the classical barrier to capture without light. Any error in HSE06's gap passes into these energies.", "Where La has a partly filled d or f shell, its levels are less sure, since r²SCAN misplaces such a shell. At a charge of −1 the extra electrons spread widely from each of the search's usual starting structures that settled in PBEsol, whose conduction band lies too low. So four distorted starting structures were relaxed again at a k-point where that band lies 0.13 eV higher. None gave a settled structure with those electrons localised in the gap. A DX centre isn't ruled out.", "At a charge of 0 the electron is loosely trapped. In our tests such ones came out up to 1.1 eV deeper than in HSE06, so that charge's energy and levels aren't settled.", "These numbers aren't settled, and are only for information. With the Fermi level at the valence-band top, the formation energy came out at 1.25 eV at a charge of 0. A localised carrier's energy is from an orbital of the distorted cell without it, and moves with its band edge from r²SCAN to HSE06. Counted from the valence-band top, the runs put the level (+1/0) at 2.60 eV.", "With the Fermi level less than 1.35 eV above the valence-band top its energy is below zero, so it would form until it had pushed the Fermi level back.", "Only the nearest neighbours are listed, so longer bonds may be left out. HSE06 often makes so wide a gap too narrow, by a few tenths of an eV or, in the widest, by over 2 eV, so levels may lie further from one edge or both than is given, and one just inside the true gap may be missed. The edges' error also passes into the formation energies of charged states, and of those with a shallow or localised carrier."]}, "run_times": {"this_property": ["Our DFT code, r²SCAN single point (14 atoms, 4×4×4 k-mesh): 8 s on 4 vCPUs (AMD EPYC).", "Our DFT code, HSE06 single point with band energies (14 atoms, 4×4×4 k-mesh, bands at 2 k-points): 44 s on 16 vCPUs (AMD EPYC).", "Our DFT code, r²SCAN single point with band energies (14 atoms, 5×5×5 k-mesh, bands at 4 k-points): 10 s on 4 vCPUs (AMD EPYC).", "Our DFT code, r²SCAN DFPT Γ-point phonons, permittivity and Born charges with their ground state (14 atoms, 75 k-points, further k-points of its own for the field's response): 20 s on 16 vCPUs (AMD EPYC).", "pydefect, finite-size charge corrections, 16 runs: 2 to 3 s each on 4 vCPUs (AMD EPYC), summing to 35 s.", "Its runs, timed or not, include those on the perfect crystal, and any on an element, but not those behind its hull of competing phases."]}}